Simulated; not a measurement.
{"formula": "Am3TaO6", "space_group": "P2_1/c", "property": "magnetic ground state among collinear orders", "method": {"name": "r²SCAN", "program": "dft", "known_error": "On compounds of Ce, Yb and the actinides in our tests, it told rightly whether a magnet has a net moment or is an antiferromagnet in 29 of 41, and gave moments to 30 of 43 that have no magnetic order."}, "notes": ["The moments are spins alone, and a site's is that within a sphere whose radius is about 0.4 of its atom's shortest bond.", "A label such as Am1 counts that element's sites, in the structure's order.", "The values with spin–orbit coupling rest on a further run, with no atom moved and the spins started along c. All the others leave it out.", "Nearly all the compounds of Am from which the hull is built are copies of like elements' compounds, so a missing competing phase is likelier than usual.", "A partly filled 5f shell has several states in r²SCAN, and a calculation can end in one that is up to 0.1 eV per atom above the lowest, with another gap and another ranking of the magnetic orders. In our tests against measurement, r²SCAN bound trivalent americium too weakly, by about 0.8 eV for each Am atom, and tetravalent by 0.4. So it can make americium divalent where it really isn't.", "The moments on americium are the spins alone, without the orbital moment. In trivalent americium, the usual kind, the orbital moment cancels the spin, so americium may really have no moment.", "r²SCAN puts the filled 5f levels of americium too high and the empty ones too low, so the real gap may be much wider than r²SCAN's, as it was by 1.5 to 2 eV in our tests of three dioxides.", "With spin–orbit coupling a gap in r²SCAN is usually too narrow, so it needn't be nearer the real one than the gap without."], "caution": "Some of these results are doubtful; see the notes after them.", "structure": {"cell": {"a": 5.822, "b": 6.005, "c": 10.139, "beta": 124.65}, "sites": [["Am", "2a", 0, 0, 0], ["Am", "4e", 0.2682, 0.0555, 0.7479], ["Ta", "2d", 0.5, 0, 0.5], ["O", "4e", 0.1575, 0.043, 0.2762], ["O", "4e", 0.2853, 0.6823, 0.0598], ["O", "4e", 0.3971, 0.2241, 0.0684]], "relaxed_in": "r²SCAN", "starting_structure": "a guess, made by putting other elements into another crystal's structure, with its cell estimated from like compounds, by learned potentials and a fit to DFT's volumes"}, "values": {"magnetic_order": "ferromagnetic", "kind_of_order_is_decided_in_this_method": false, "net_moment_μB_per_formula_unit": 20.0, "magnetisation_T": 1.6, "site_moments_μB": {"Am1": 5.73, "Am2": 5.96, "Ta": 0.07, "O3": -0.03}, "with_spin_orbit": {"sizes_of_spin_moments_μB": {"Am": {"from": 5.55, "to": 5.76}}, "net_spin_moment_μB_per_formula_unit": 19.53}, "without_it_on_the_same_k_points": {"sizes_of_spin_moments_μB": {"Am": {"from": 5.73, "to": 5.96}}, "net_spin_moment_μB_per_formula_unit": 20.0}, "list_of_orders": [{"order": "parallel spins", "energy_meV_per_magnetic_atom": 0}, {"order": "spins opposed in all of the Am1–Am2 pairs at 3.52 Å, none at 3.69 Å, all of the Am2–Am2 pairs at 4.26 Å, none at 5.58 Å and all at 5.61 Å", "energy_meV_per_magnetic_atom": 0.6}, {"order": "spins opposed in half of the Am1–Am2 pairs at 3.52 Å, half at 3.69 Å, all of the Am2–Am2 pairs at 4.26 Å, half at 5.58 Å and half at 5.61 Å", "energy_meV_per_magnetic_atom": 1.5}, {"order": "spins opposed in all of the Am1–Am2 pairs at 3.52 Å, all at 3.69 Å, none of the Am2–Am2 pairs at 4.26 Å, all at 5.58 Å and all at 5.61 Å", "energy_meV_per_magnetic_atom": 7.4}]}, "ground_state": {"method": "r²SCAN", "program": "dft", "energy_above_hull_meV_per_atom": 0}, "notes_on_the_results": {"notes": ["By their coarse meshes of k-points, the list's energies can be several meV off.", "The magnetic order is undecided, since the lowest states are too close to rank with confidence. One of them has opposed spins and no net moment, and the values are for another. The pairs that O bridges at over 140° are Am–O–Am at 5.58 Å (153°) and 5.61 Å (156°).", "This is the lowest state found from 21 collinear starts. The list's distances and energies, per Am, are from rougher runs with fewer k-points, on the structure relaxed from parallel spins. With the two compared states relaxed and with the full k-points, the best other state lies within 0.1 meV per Am of it. The gap depends on the order: in r²SCAN and on the same k-points, another state, with opposed spins and no net moment, has a gap that is 0.09 eV wider. The list leaves out further states, from +3.7 up."]}}